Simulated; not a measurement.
{"formula": "K2Ag3Br8", "space_group": "C2/m", "property": "electric field gradients and quadrupole couplings", "method": {"name": "r²SCAN+rVV10", "program": "dft", "known_error": "In our tests on 74 crystals, none a known magnet or with a U, 83 quadrupole couplings lay typically 10% from the measured ones, but small ones can be far off, and in four salts with nearly degenerate d orbitals Fe's Mössbauer splittings were mostly 1.6 to 3 times too large."}, "notes": ["The gradients are for atoms at rest. Vzz is the tensor's principal value of largest size. A coupling is the size of eQVzz/h, for the isotope's tabulated quadrupole moment Q (Stone, IAEA, INDC(NDS)-0833, 2021). A site's number counts its element's sites in the structure's order.", "The gradients are those of the magnetic state, whose order, uneven filling of the orbitals or slight distortion can give a site a gradient or an asymmetry that the structure's symmetry forbids. Where it makes a site's atoms differ, the largest is given. An NQR line leaves out the hyperfine field of that order, which would split it.", "The remaining notes are on the crystal's structure and ground state.", "Without a U, r²SCAN+rVV10 can turn an insulating oxide or halide with moments into a metal.", "r²SCAN+rVV10 can give a metal moments that are too large, or that the real one lacks, and can choose the wrong order."], "caution": "Some of these results are doubtful; see the notes after them.", "values": {"sites": {"K": {"Vzz_1e21_V_per_m2": 1.15, "asymmetry": 0.61, "isotope": "39K", "quadrupole_coupling_size_MHz": 1.67, "highest_NQR_line_MHz": 0.886}, "Ag1": {"Vzz_1e21_V_per_m2": -1.31, "asymmetry": 0.33}, "Ag2": {"Vzz_1e21_V_per_m2": -2.45, "asymmetry": 0.01}, "Br1": {"Vzz_1e21_V_per_m2": -24.1, "asymmetry": 0.44, "Vzz_axis": "at 90° to its shortest bond (to Ag)", "isotope": "79Br", "quadrupole_coupling_size_MHz": 180, "highest_NQR_line_MHz": 92.8}, "Br2": {"Vzz_1e21_V_per_m2": -25.7, "asymmetry": 0.01, "Vzz_axis": "at 87° to its shortest bond (to Ag)", "isotope": "79Br", "quadrupole_coupling_size_MHz": 192, "highest_NQR_line_MHz": 96.0}, "Br3": {"Vzz_1e21_V_per_m2": 39.7, "asymmetry": 0.27, "Vzz_axis": "towards a neighbouring Ag", "isotope": "79Br", "quadrupole_coupling_size_MHz": 296, "highest_NQR_line_MHz": 150}}}, "structure": {"cell": {"a": 14.242, "b": 7.48, "c": 8.068, "beta": 104.97}, "sites": [["K", "4i", 0.2747, 0, 0.8159], ["Ag", "2a", 0, 0, 0], ["Ag", "4h", 0, 0.2454, 0.5], ["Br", "4i", 0.1209, 0, 0.4393], ["Br", "4i", 0.371, 0, 0.4945], ["Br", "8j", 0.0949, 0.2407, 0.8926]], "relaxed_in": "r²SCAN+rVV10", "starting_structure": "a calculated one from the Alexandria database"}, "ground_state": {"method": "r²SCAN+rVV10", "program": "dft", "energy_above_hull_meV_per_atom": 67, "magnetic_order": "antiferromagnetic", "kind_of_order_is_decided_in_this_method": false}, "notes_on_the_results": {"notes": ["By Löwdin's projections, Br1's p orbital along the axis of Vzz holds 1.95 electrons, and the two across it 1.75 each on average; Br2's p orbital along the axis of Vzz holds 1.96 electrons, and the two across it 1.74 each on average; Br3's p orbital along the axis of Vzz holds 1.61 electrons, and the two across it 1.95 each on average. These counts move charge from anions to cations, so they compare only between sites with like neighbours, and to about 0.03 electron. In our tests such counts followed large changes of a gradient, but not always those of about 10%.", "At K, Ag1 and Ag2, a coarser mesh of k-points may change the gradient by up to a quarter, or by 0.04 × 10²¹ V/m² where it is small.", "The remaining notes are on the crystal's structure and ground state.", "The magnetic order is undecided, since the lowest states are too close to rank with confidence."]}, "run_times": {"this_property": ["r²SCAN+rVV10 single point with electric field gradients, 2 runs (26 atoms, spin-polarised): 2.9 min (72 k-points) and 5.8 min (160 k-points) on 16 vCPUs (Intel Xeon).", "r²SCAN+rVV10 single point (26 atoms, 120 k-points, spin-polarised): 3.9 min on 16 vCPUs (Intel Xeon).", "Together these used 3.4 vCPU-hours."]}}